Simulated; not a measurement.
{"formula": "Bi2Sn3Se6", "space_group": "R-3m", "property": "lattice thermal conductivity", "of": {"temperature_K": 300}, "method": {"name": "the phonons' Boltzmann equation with three-phonon, four-phonon and isotope scattering, and wave-like tunnelling between branches, on forces from r²SCAN+rVV10", "program": "The DFT code, phono3py 4.13 and FourPhonon 1.3, with our own scripts for the force constants", "known_error": "In our tests near 300 K, some in PBEsol, crystals that were too anharmonic for this method or had imaginary modes came out at 0.3 to 4 times the measured value."}, "notes": ["The crystal is taken as perfectly ordered, and any mixing of its elements on one kind of site, as in a solid solution, would usually lower the conductivity, and greatly if their masses differ widely.", "An element's sites are numbered in the order in which the structure lists them.", "Wavevectors q are in the reciprocal axes of the conventional cell.", "The vibrations are calculated without spin–orbit coupling, which can shift them with such heavy atoms.", "The remaining notes are on the crystal's structure and ground state.", "Without spin–orbit coupling, the gap in r²SCAN+rVV10 of a compound of Pb, Bi or Po can be far wider than the real one, as it is in PbTe and Bi₂Te₃.", "With spin–orbit coupling a gap in r²SCAN+rVV10 is usually too narrow, so it needn't be nearer the real one than the gap without."], "caution": "Some of these results are doubtful; see the notes after them.", "structure": {"cell": {"a": 4.19, "c": 60.455}, "sites": [["Bi", "6c", 0, 0, 0.4522], ["Sn", "3a", 0, 0, 0], ["Sn", "6c", 0, 0, 0.2751], ["Se", "6c", 0, 0, 0.0867], ["Se", "6c", 0, 0, 0.1894], ["Se", "6c", 0, 0, 0.3623]], "relaxed_in": "r²SCAN+rVV10", "starting_structure": "a calculated one, made by putting other elements into a structure from the Materials Project or the Crystallography Open Database and relaxing it with the learned potential PET-OMat"}, "values": {"conductivity_W_per_m_K": null}, "ground_state": {"method": "r²SCAN+rVV10", "program": "dft", "energy_above_hull_meV_per_atom": 22, "magnetic_order": "none"}, "notes_on_the_results": {"notes": ["The conductivity isn't settled, since at 300 K the calculated widths of its phonons are on average 8.6% of their frequencies, and we trust this perturbation theory only up to 8%. The fitted force constants give no imaginary phonon.", "Much of the heat would pass by tunnelling between modes, which this method overestimates in a crystal of weakly bound layers, chains or molecules. The solution itself came to 0.90 W/(m K), as a mean over directions. That and the figures below may be far off, and count as no values. In our tests, crystals that were too anharmonic mostly came out at 0.4 to 0.9 times their measured conductivities, but CuI at 4 times. The force constants were fitted to the forces in 92 randomly displaced supercells, with Born charges found by perturbation theory with r²SCAN.", "By direction, the solution came to 1.10 W/(m K) in the plane of a and b, and 0.50 along c. The lowest isn't settled, since much of it is tunnelling between modes, which this method overestimates across weakly bound layers or chains.", "The heat capacity is 1.46 MJ/(m³ K). In displacements as large as classical thermal motion's, the cubic forces are 22% of the harmonic ones. The strongest bonds set that figure, which says little of a loosely held atom. Over all the modes, most of which carry little heat, the phonons' widths are on average 8.6% of their frequencies. Four-phonon collisions make 16% of the scattering of those that carry the heat.", "Half of the heat is carried by phonons below 35 cm⁻¹, and nine tenths below 106, in a spectrum that reaches 174. Half is carried by free paths of over 6.2 nm, in modes that hold 2.2% of the heat capacity. Half is carried by phonons that are faster than 1.3 km/s, and half by those that live longer than 4.5 ps. These medians follow whichever modes still carry the heat, so more scattering can raise them.", "By frequency, in steps of 20 cm⁻¹ from zero, the shares of the heat are 24, 35, 15, 4, 9, 5 and 2%, with 4% above 140. By branch, counted from the lowest at each wavevector, the first 6 carry 20, 20, 12, 5, 5 and 7%, and the other 27 together 30%.", "These are the 8 modes with the largest shares of the heat on this mesh of 729 wavevectors, each with its number of equivalent wavevectors, its frequency, speed and lifetime, and their joint share: branch 2 at q = (0, 1/9, 1/3), ×6, 18 cm⁻¹, 1.9 km/s, 11 ps, 1.9%; branch 2 at q = (0, 1/9, 2/3), ×6, 17 cm⁻¹, 1.7 km/s, 15 ps, 1.9%; branch 1 at q = (0, 1/9, 2/3), ×6, 16 cm⁻¹, 1.7 km/s, 15 ps, 1.8%; branch 1 at q = (0, 1/9, 1/3), ×6, 17 cm⁻¹, 1.8 km/s, 12 ps, 1.8%; branch 2 at q = (1/9, 0, 0), ×6, 20 cm⁻¹, 2.0 km/s, 8.2 ps, 1.6%; branch 3 at q = (0, 0, 1/3), ×2, 5 cm⁻¹, 2.8 km/s, 110 ps, 1.5%; branch 1 at q = (0, 1/9, 1), ×6, 16 cm⁻¹, 1.5 km/s, 19 ps, 1.5%; branch 2 at q = (0, 1/9, 1), ×6, 17 cm⁻¹, 1.4 km/s, 20 ps, 1.4%. The modes nearest Γ also stand for the longer waves that the mesh misses, so their shares, and those of the lowest frequencies, depend on the mesh. The four-phonon rates are sampled at random, so the lifetime and share of a mode that is scattered mostly that way can be far off.", "It would be 13% higher without four-phonon scattering, the same with one isotope of each element, and 1% lower by relaxation times, which treat every collision as resisting the flow. Tunnelling between modes gives 42% of it, or 0.38 W/(m K), which is left out of the shares of the heat above. Our own correction for the longest sound waves, which phono3py's mesh samples poorly, has taken 2% off the conductivity. In grains of 100 nm, whose walls scatter every phonon, it is 0.85 W/(m K), or 94% as much. That includes 0.37 W/(m K) of tunnelling, which was calculated again with the walls' scattering added to the modes' widths. Of the heat in those grains, tunnelling aside, half is carried below 36 cm⁻¹ and nine tenths below 109, and the lowest three branches carry 50%. Tunnelling isn't calculated again for the mean values without four-phonon scattering and with one isotope of each element, but is held at 0.38 W/(m K).", "By the fitted force constants, the lowest optical mode at Γ is 23 cm⁻¹, moving the atoms mostly perpendicular to c, with 64% of its kinetic energy on Bi, 21% on Se (13% on Se2) and 15% on Sn (15% on Sn2); and the lowest mode of the waves that double the cell, at q = (0, 0, 3/2), is 13 cm⁻¹, moving the atoms mostly perpendicular to c, with 42% of its kinetic energy on Sn (27% on Sn2 and 15% on Sn1), 33% on Bi and 25% on Se. Under 40 cm⁻¹ the fit can be off by tens of cm⁻¹, and can hide a weak instability. A mode can be low because its atoms are heavy, so these shares needn't show which atom is held most loosely.", "At 300 K its phonons are strongly damped. Heat then also shifts their frequencies, which is left out, and can change the value by a third or more.", "A separate calculation of its harmonic spectrum, by frozen waves, found no imaginary mode at its own wavevectors.", "The remaining notes are on the crystal's structure and ground state.", "Spin–orbit coupling takes the ground state's density of states at the Fermi level from 0.00 to 0.04 per eV per atom."]}, "run_times": {"this_property": ["Drawing of randomly displaced supercells: 1 s on 4 vCPUs (AMD EPYC).", "r²SCAN+rVV10 single point, 96 runs: from 29 s (33 atoms, 32 k-points) to 92 s (55 atoms, 24 k-points) on 16 vCPUs (AMD EPYC), summing to 85 min.", "r²SCAN DFPT permittivity and Born charges with their ground state (11 atoms, 169 k-points, 1,352-point k-mesh for the density and further k-points of its own for the field's response): 5.0 min on 16 vCPUs (AMD EPYC).", "phono3py and FourPhonon, phonon Boltzmann transport with three-phonon scattering and randomly sampled four-phonon processes, after a fit of force constants to given forces (11 atoms, 729 three-phonon q-points): 3.6 min on 16 vCPUs (AMD EPYC).", "Together these used 25 vCPU-hours."]}}